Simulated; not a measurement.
{"formula": "MoMn2P12", "space_group": "C2/c", "property": "spin–orbit splittings at the band edges", "method": {"name": "r²SCAN with spin–orbit coupling", "program": "dft", "known_error": "In our tests on 11 semiconductors with no atom heavier than tellurium, r²SCAN's split-off energies were typically 5% under the measured ones (in Carrier and Wei, arXiv:cond-mat/0403409), while its gaps are usually too narrow, and its spin splittings have had only one test against measurement (Sakano et al., arXiv:1205.3005)."}, "notes": ["The bands, and so the gap, were made self-consistent with spin–orbit coupling, with no atom moved.", "The crystal has an inversion, which with time reversal keeps every level twofold, so no band's spins are split.", "Coordinates of k are in the reciprocal axes of the conventional cell."], "caution": "The crystal's structure or ground state is in some doubt; see the notes after the results.", "values": {"r²SCAN_gap_without_the_coupling_eV": 0.25, "r²SCAN_gap_with_the_coupling_eV": 0.24, "valence_top_at": "Γ", "conduction_bottom_at": "zone-boundary point k = (0.5, 0.5, −0.5)", "valence_spin_splitting_meV": 0, "valence_spin_splitting_coefficient_α_eV_Å": 0, "conduction_spin_splitting_meV": 0, "conduction_spin_splitting_coefficient_α_eV_Å": 0}, "structure": {"cell": {"a": 15.977, "b": 5.72, "c": 10.572, "beta": 115.95}, "sites": [["Mo", "4e", 0, 0.1952, 0.25], ["Mn", "8f", 0.1806, 0.3093, 0.0458], ["P", "8f", 0.0332, 0.4548, 0.9266], ["P", "8f", 0.0616, 0.1399, 0.6668], ["P", "8f", 0.1165, 0.0518, 0.5046], ["P", "8f", 0.1532, 0.325, 0.241], ["P", "8f", 0.1781, 0.3239, 0.8366], ["P", "8f", 0.2271, 0.323, 0.5751]], "relaxed_in": "r²SCAN", "starting_structure": "a calculated one from the Materials Project"}, "ground_state": {"method": "r²SCAN", "program": "dft", "energy_above_hull_meV_per_atom": 11, "magnetic_order": "none"}, "notes_on_the_results": {"notes": ["Without the coupling, the valence edge at Γ has three levels within 109 meV. With it, the second pair of levels there lies 64 meV lower than the first, and the third 116 meV lower. The closest fit to one threefold level has a split-off energy of 37 meV. That doesn't count as a value, since unrelated levels can fit so small an energy by chance.", "Without the coupling, the conduction edge isn't a threefold level that lies clear of the other bands, so it gets no split-off energy.", "The remaining notes are on the crystal's structure and ground state.", "In r²SCAN, a gap as narrow as this crystal's is often half the real one, or less."]}, "run_times": {"this_property": ["r²SCAN+SOC single point with band energies (30 atoms, 36 k-points, with a search for the band edges over many further k-points): 39 s on 16 vCPUs (AMD EPYC)."]}}